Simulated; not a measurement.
{"formula": "Pb2SnS3", "space_group": "Imm2", "property": "relaxed structure and formation energy", "method": {"name": "r²SCAN+rVV10", "program": "dft"}, "notes": ["A learned potential took the relaxation's first steps, and DFT finished it. No distortion of lower symmetry was looked for, except any that an order of spins or orbitals brings, so the crystal may be unstable against one.", "The hull is built from a list of measured and predicted phases of these elements, in the same method. Most of those were relaxed by a learned potential and then loosely by DFT, which in a few left the potential's cell as it was.", "Without spin–orbit coupling, which lowers free atoms of Tl, Pb, Bi and Po, the cohesive energy is too high.", "A label such as S1 counts that element's sites, in the structure's order.", "The formation energy is relative to fcc Pb, grey Sn and orthorhombic S₈.", "Without spin–orbit coupling, the gap in r²SCAN+rVV10 of a compound of Pb, Bi or Po can be far wider than the real one, as it is in PbTe and Bi₂Te₃.", "With spin–orbit coupling a gap in r²SCAN+rVV10 is usually too narrow, so it needn't be nearer the real one than the gap without."], "caution": "Some of these results are doubtful; see the notes after them.", "structure": {"cell": {"a": 5.892, "b": 12.486, "c": 4.178}, "sites": [["Pb", "4d", 0, 0.3328, 0], ["Sn", "2a", 0, 0, 0.0127], ["S", "2b", 0, 0.5, 0.4853], ["S", "4d", 0, 0.1616, 0.4789]], "relaxed_in": "r²SCAN+rVV10", "before_relaxation": {"source": "a calculated one from the Alexandria database", "space_group": "Imm2", "cell": {"a": 5.947, "b": 12.628, "c": 4.212}, "sites": [["Pb", "4d", 0, 0.3329, 0], ["Sn", "2a", 0, 0, 0.0077], ["S", "2b", 0, 0.5, 0.4869], ["S", "4d", 0, 0.1618, 0.482]]}}, "values": {"formation_energy_eV_per_atom": -0.587, "energy_above_hull_meV_per_atom": 35, "cohesive_energy_eV_per_atom": 3.74, "band_gap_eV": 0.17, "gap_is_direct": true, "least_direct_gap_eV": 0.17, "density_g_per_cm3": 6.8, "volume_Å3_per_atom": 25.61, "magnetic_order": "none", "formation_energy_with_spin_orbit_eV_per_atom": -0.509, "band_gap_with_spin_orbit_eV": 0.0, "states_at_fermi_level_with_spin_orbit_per_eV_per_atom": null, "dimensions_of_bonding": 3, "is_polar": true, "nearest_neighbours_Å": {"Sn–S": 2.8, "Pb–S": 2.91}, "neighbours": {"Pb": "6 S at 2.91 to 3.05 Å [PbS₆ octahedron]", "Sn": "6 S (2 at 2.80, 2 at 2.95 and 2 at 3.01 Å) [SnS₆ octahedron, angles 84 to 92°]", "S1": "4 Pb (2 at 2.91 and 2 at 3.00 Å) and 2 Sn at 2.95 Å", "S2": "2 Sn at 2.80 and 3.01 Å and 4 Pb (1 at 2.93, 2 at 2.95 and 1 at 3.05 Å)"}, "lowest_mixture_of_other_formulas": [{"formula": "PbSnS2", "space_group": "Pmc2_1", "share_of_atoms": 0.667, "formation_energy_eV_per_atom": -0.598, "structure_is_from": "the Materials Project"}, {"formula": "PbS", "space_group": "Fm-3m", "share_of_atoms": 0.333, "formation_energy_eV_per_atom": -0.671, "structure_is_from": "the Materials Project"}], "energy_above_that_mixture_meV_per_atom": 35}, "notes_on_the_results": {"notes": ["The values with spin–orbit coupling rest on a further run, with no atom moved. All the others leave it out. In our tests on four compounds of Pb, formation energies lay 0.12 eV per atom below measured enthalpies on average without the coupling, and 0.03 below with it. Its states at the Fermi level have no value with spin–orbit coupling, since the mesh of k-points doesn't resolve so few.", "With a gap as narrow as this crystal's, r²SCAN+rVV10 can put the wrong valley lowest, as it does in Ge.", "Through its 6 S, Pb shares edges with 7 Pb and 5 Sn, and corners with 4 Pb (Pb–S–Pb 176 to 178°) and 2 Sn. Through its 6 S, Sn shares edges with 10 Pb and 2 Sn, and corners with 4 Pb and 2 Sn (Sn–S–Sn 176°).", "Another structure of this formula, one from Alexandria in space group Pmmn, lies 3 meV per atom below the crystal, which counts as a tie, and has nearly the same volume.", "No moments survive from a start with parallel spins.", "The band gap is direct, at the zone-boundary point k = (0.5, 0.5, 0). Here k is in the reciprocal axes of the conventional cell.", "With spin–orbit coupling it has no gap, as the valence and conduction bands touch."], "on_the_method": {"known_error": "On compounds with a large volume per atom in our tests, it missed measured formation enthalpies by 0.06 eV per atom and volumes by 1.7% on average. Its competing phases and elements may have used any of our builds. Put on one zero, their energies agreed within 0.13 meV per atom in nine of ten, but about one magnetic run in fifty ended in another state."}}, "run_times": {"relaxation_and_ground_state": ["The learned potential PET-MAD, first guess at the structure, which DFT may not use (6 atoms): 9 s on 4 vCPUs (AMD EPYC).", "r²SCAN+rVV10 single point, 2 runs (6 atoms): 7 s (72 k-points) and 20 s (64 k-points, spin-polarised) on 4 vCPUs (Intel Xeon).", "r²SCAN+rVV10 relaxation (6 atoms, 135 k-points, 9 steps): 50 s on 4 vCPUs (Intel Xeon).", "r²SCAN+rVV10 relaxation (6 atoms, 243 k-points, 6 steps): 9 s on 16 vCPUs (Intel Xeon).", "r²SCAN+rVV10 single point with band energies (6 atoms, 144 k-points, bands at 163 k-points): 12 s on 16 vCPUs (Intel Xeon).", "r²SCAN+rVV10 single point with band energies (6 atoms, 144 k-points, bands at 10 k-points): 21 s on 4 vCPUs (Intel Xeon).", "r²SCAN+rVV10+SOC single point with band energies (6 atoms, 72 k-points, bands at 9 k-points): 18 s on 4 vCPUs (Intel Xeon).", "r²SCAN+rVV10+SOC single point with band energies (6 atoms, 72 k-points, with a search for the band edges over many further k-points): 64 s on 16 vCPUs (Intel Xeon).", "r²SCAN+rVV10+SOC single point with density of states (6 atoms, 135 k-points, 1,080-point k-mesh for the density of states): 23 s on 16 vCPUs (Intel Xeon).", "Together these used 37 vCPU-minutes."]}}